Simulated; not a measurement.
{"formula": "LuPtAs", "space_group": "P6_3/mmc", "property": "optical response and colour of a metal", "method": {"name": "r²SCAN", "program": "dft", "known_error": "In our tests on 21 metals, its reflectance near 633 nm missed the measured one by 4 percentage points in the median, but by 19 to 28 in copper, TiN and AuAl₂, and in an earlier test by 38 in VN."}, "notes": ["The spectrum is that of independent particles, without local fields or spin–orbit coupling. The free electrons' damping isn't calculated, but taken as 0.1 eV. The transitions between bands are smeared by 0.1 eV, and their lifetimes, which would smooth peaks and dips, are left out.", "A reflectance is a flat surface's at normal incidence, and the colour is that of its mirror reflection in daylight. They and ε are means over polarisations. The film is free-standing and has that mean ε, and the sunlight is AM1.5G. The sphere is far smaller than the wavelength, and a value for a range is a mean over photon energy.", "The lowest plasmon is taken as the first energy at which ε₁ rises through zero with an ε₂ under 2, or under 5 if that zero is sharp. The strongest peak of energy loss can lie far higher. Over 8 eV ε₁ often grazes zero, so the plasmon can be many eV wide, and another zero could have counted. Its energy hasn't been tested against measurement."], "structure": {"cell": {"a": 4.236, "c": 14.876}, "sites": [["Lu", "2a", 0, 0, 0], ["Lu", "2b", 0, 0, 0.25], ["Pt", "4f", "1/3", "2/3", 0.1382], ["As", "4f", "1/3", "2/3", 0.614]], "relaxed_in": "r²SCAN", "starting_structure": "a calculated one from the Materials Project"}, "values": {"unscreened_plasma_energy_of_free_electrons_eV": 3.44, "least_unscreened_plasma_energy_over_polarisations_eV": 2.78, "polarisation_of_plasmon_and_onset": "along c", "lowest_plasmon_eV": 15.28, "interband_onset_eV": null, "reflectance_percent": {"450 nm": 40, "550 nm": 41, "633 nm": 50, "650 nm": 50}, "permittivity_at_633_nm": {"ε1": 1.7, "ε2": 16}, "interband_ε2": {"0.5 eV": 10, "0.75 eV": 34, "1 eV": 28, "1.25 eV": 18, "1.5 eV": 19, "2 eV": 15, "3 eV": 13, "5 eV": 8.7}, "colour_CIELAB": {"L*": 71, "a*": 6, "b*": 3, "C*": 7}, "sunlight_absorbed_by_an_opaque_piece_percent": 51, "daylight_through_a_10_nm_film_percent": 35, "width_of_hyperbolic_range_eV": 0.12, "absorption_of_a_small_sphere_in_water_um2_per_um3": {"400 to 700 nm": 16, "700 to 1350 nm": 6.3}, "mean_interband_ε2_from_800_to_2500_nm": 24}, "ground_state": {"method": "r²SCAN", "program": "dft", "energy_above_hull_meV_per_atom": 54, "magnetic_order": "none"}, "notes_on_the_results": {"notes": ["The free electrons' plasma energy is 3.44 eV (2.8 across c and 4.5 along c). The plasmon is given for light polarised along c, where the crystal conducts best. That polarisation's ε₁ first rises through zero at 2.35 eV, but with an ε₂ of 6.3 that is too damped to count as a plasmon. The lowest zero that is sharp, or has little loss, is the plasmon at 15.28 eV.", "Up to 8 eV, the mean ε₂ of the transitions between bands has a local peak of 38 at 0.8 eV. For light polarised along c, the ε₂ of the transitions between bands is already over 1 at 0.3 eV, the lowest energy that is looked at, so no onset is given. A clear window, in which it stays under 1 just above the plasmon, is looked for only where the plasmon lies under 5 eV.", "At 633 nm, by axis, ε is 4.2 + 18i across c and −3.3 + 11i along c. Depending on the polarisation, it reflects 49% across c and 51% along c, a contrast of 2 points.", "The absorption of a small sphere of it in water has no strong, clear peak between 0.5 and 5 eV, but rises to 41 μm² per μm³ by 5 eV. The sphere's plasmon needs ε₁ near −3.5 and a small ε₂.", "From 0.48 eV to 0.60 eV the crystal is hyperbolic: ε₁ is negative for one polarisation and positive for another, and in both larger in size than ε₂. The loss matters least at 0.52 eV, where ε is 20 + 14i across c and −42 + 31i along c. Its lower end is set by the positive ε₁, and just beyond it ε is 11 + 13i across c. Its upper end is set by the negative ε₁, and just beyond it ε is −27 + 27i along c."]}, "run_times": {"this_property": ["r²SCAN single point with independent-particle optics (12 atoms, 300 k-points, 224 bands, k·p interpolation between the k-points): 3.1 min on 4 vCPUs (AMD EPYC)."]}}